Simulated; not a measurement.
{"formula": "Cr2AlB2", "space_group": "P4/mbm", "property": "optical response and colour of a metal", "method": {"name": "r²SCAN", "program": "dft", "known_error": "In our tests on 21 metals, its reflectance near 633 nm missed the measured one by 4 percentage points in the median, but by 19 to 28 in copper, TiN and AuAl₂, and in an earlier test by 38 in VN."}, "notes": ["The spectrum is that of independent particles, without local fields or spin–orbit coupling. The free electrons' damping isn't calculated, but taken as 0.1 eV. The transitions between bands are smeared by 0.1 eV, and their lifetimes, which would smooth peaks and dips, are left out.", "A reflectance is a flat surface's at normal incidence, and the colour is that of its mirror reflection in daylight. They and ε are means over polarisations. The film is free-standing and has that mean ε, and the sunlight is AM1.5G. The sphere is far smaller than the wavelength, and a value for a range is a mean over photon energy.", "These are the figures of the magnetic order that is given, and can change much with that order. The plasma energy and colour can be far off if the moments are false.", "The lowest plasmon is taken as the first energy at which ε₁ rises through zero with an ε₂ under 2, or under 5 if that zero is sharp. The strongest peak of energy loss can lie far higher. Over 8 eV ε₁ often grazes zero, so the plasmon can be many eV wide, and another zero could have counted. Its energy hasn't been tested against measurement.", "The remaining notes are on the crystal's structure and ground state.", "r²SCAN puts the magnetic metals Cr, Fe and Co too low in energy beside many of their compounds, so one that has been made can seem unstable, most of all where that element is among its competing phases."], "caution": "The crystal's structure or ground state is in some doubt; see the notes after the results.", "structure": {"cell": {"a": 5.568, "c": 2.928}, "sites": [["Cr", "4g", 0.1717, 0.6717, 0], ["Al", "2b", 0, 0, 0.5], ["B", "4h", 0.3869, 0.8869, 0.5]], "relaxed_in": "r²SCAN", "starting_structure": "a calculated one from the Alexandria database"}, "values": {"unscreened_plasma_energy_of_free_electrons_eV": 3.42, "least_unscreened_plasma_energy_over_polarisations_eV": 2.11, "polarisation_of_plasmon_and_onset": "along c", "lowest_plasmon_eV": 23.88, "interband_onset_eV": null, "reflectance_percent": {"450 nm": 50, "550 nm": 60, "633 nm": 58, "650 nm": 57}, "permittivity_at_633_nm": {"ε1": 8.9, "ε2": 33}, "interband_ε2": {"0.5 eV": 25, "0.75 eV": 15, "1 eV": 12, "1.25 eV": 12, "1.5 eV": 23, "2 eV": 32, "3 eV": 15, "5 eV": 15}, "colour_CIELAB": {"L*": 81, "a*": -3, "b*": 7, "C*": 8}, "sunlight_absorbed_by_an_opaque_piece_percent": 47, "daylight_through_a_10_nm_film_percent": 17, "width_of_hyperbolic_range_eV": 0.0, "absorption_of_a_small_sphere_in_water_um2_per_um3": {"400 to 700 nm": 13, "700 to 1350 nm": 3.6}, "mean_interband_ε2_from_800_to_2500_nm": 16}, "ground_state": {"method": "r²SCAN", "program": "dft", "energy_above_hull_meV_per_atom": 23, "magnetic_order": "antiferromagnetic"}, "notes_on_the_results": {"notes": ["The free electrons' plasma energy is 3.42 eV (2.1 across c and 5.1 along c). The plasmon is given for light polarised along c, where the crystal conducts best. That polarisation's ε₁ first rises through zero at 1.10 eV, but with an ε₂ of 8.7 that is too damped to count as a plasmon. The lowest zero that is sharp, or has little loss, is the plasmon at 23.88 eV.", "Up to 8 eV, the mean ε₂ of the transitions between bands has local peaks of 33 at 1.9 eV and 15 at 5.0 eV. For light polarised along c, the ε₂ of the transitions between bands is already over 1 at 0.3 eV, the lowest energy that is looked at, so no onset is given. A clear window, in which it stays under 1 just above the plasmon, is looked for only where the plasmon lies under 5 eV.", "At 633 nm, by axis, ε is 4.9 + 39i across c and 17 + 19i along c. Depending on the polarisation, it reflects 62% across c and 48% along c, a contrast of 14 points.", "Between 0.5 and 5 eV, a small sphere of it in water absorbs with its most prominent peak at 3.39 eV, where its cross-section for each volume is 34 μm² per μm³ and ε is 0.28 + 7.9i for the polarisation that absorbs most. The sphere's plasmon needs ε₁ near −3.5 and a small ε₂.", "From 2.06 eV to 3.05 eV, ε₁ is negative for one polarisation and positive for another, and that is the widest of several such stretches. But to count as hyperbolic it has to be larger in size than ε₂ in both, and no such range is 0.05 eV wide. Within that stretch it comes nearest at 2.36 eV, where ε is −6.8 + 21i across c and 7.0 + 22i along c.", "The remaining notes are on the crystal's structure and ground state.", "The crystal lies 23 meV per atom above another structure of this formula, one from the Materials Project in space group Cmmm.", "DFT often gives a metal weak moments that the real one lacks, so this one's may not be real."]}, "run_times": {"this_property": ["r²SCAN single point with independent-particle optics (10 atoms, 980 k-points, 490-point k-mesh for the optics, 91 bands, k·p interpolation between the k-points, spin-polarised): 31 s on 16 vCPUs (AMD EPYC)."]}}